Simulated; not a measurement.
{"material": "Fd-3m ZrW₂(111) on P4/mmm FePt(101)", "family": "joints between two conductors", "design": {"substrate": "FePt", "film": "ZrW2", "fit": 1}, "method": "One abrupt interface between two stoichiometric slabs in vacuum, at 0 K, with the film strained to the substrate. Indices are on the axes of each space group's standard setting. Each crystal was relaxed beforehand in r²SCAN+rVV10 in VASP. The learned potential PET-MAD ranked its faces and endings, and with D3 chose the arrangement, and but for magnetic metals and some other magnets set the film's thinning and inner displacements and each slab's far face, which DFT holds as they are. r²SCAN+rVV10 in our DFT code (PAW, 480 eV, dipole correction) relaxed up to 6 Å on each side of the interface, and the same atoms of each slab alone, for up to three pairs of endings. The values are those of the pair with the highest work of separation less the cost of its two cuts, which is the potential's less what the bare slabs gain in DFT.", "check_against_measurements": {"summary": "The works were compared with published values for 30 pairs. The 6 pairs of solid elements, whose values rest on estimated surface energies, were 0.27 J/m² off (root mean square), but the 24 of a metal on a carbide, nitride or boride, mostly measured as liquid drops and then raised by 28% (the median by which the solid metals' calculated surface energies exceed their liquids' measured surface tensions), were 1.3 J/m² too high on average, and their differences hardly beat predicting none (1.15 against 1.26 J/m²). The work functions of 41 faces, nearly all of elements, were 0.31 eV off, and 0.11 eV too low on average. Works between other compounds, and the distance, are unchecked. About a fifth of the library was added after this comparison: most of its magnets, ordered alloys and semimetals, every crystal of over 24 atoms, and those with Pr, Nd or a noble gas.", "properties": {"work of separation": {"bar": "missed, with an error in a change of 1.18 J/m², against a bar of 0.45 and 1.44 for predicting no change", "least_change_taken_as_resolved": "1.45 J/m²"}, "contact potential": {"bar": "missed, with an error in a change of 0.41 eV, against a bar of 0.30 and 0.82 for predicting no change", "least_change_taken_as_resolved": "0.45 eV"}}}, "warnings": ["Nothing tests how far the two crystals would react in time, or whether this interface could be grown. Other faces, endings or oxygen contents can give very different values."], "substrate": {"formula": "FePt", "space_group": "P4/mmm", "lattice_lengths_A": [2.727, 2.727, 3.709], "face": "(101)", "cells_in_the_ending": 1, "outer_planes_before_relaxing": "FePt, FePt at 2.2 Å", "on_the_relaxed_bare_face": "each element's outermost atom lies at a depth of 0.0 Å for Fe and 0.3 Å for Pt", "bare_work_function_eV": 4.8}, "film": {"formula": "ZrW2", "space_group": "Fd-3m", "lattice_lengths_A": [7.607, 7.607, 7.607], "face": "(111)", "cells_in_the_ending": 1, "outer_planes_before_relaxing": "W₃, Zr at 1.6 Å, W at 2.2 Å, Zr at 2.7 Å", "on_the_relaxed_bare_face": "each element's outermost atom lies at a depth of 0.0 Å for W and 1.5 Å for Zr", "note": "The lattice lengths are the unstrained crystal's, and the bare levels the strained film's.", "bare_work_function_eV": 5.06}, "fit": "1 cell of ZrW₂(111) on 2 of FePt(101), with [10-1] along [1-1-1], in 25.1 Å² and 42 atoms; the film is strained by +1.4% and −1.2% in the plane and −0.1% along its normal", "values": {"work_of_separation_J_per_m2": 5.03, "shortest_distance_across_A": 2.7, "contact_potential_eV": 0.26}, "standard_errors": {}, "definitions": {"work_of_separation_J_per_m2": "The energy to part the interface into two relaxed slabs, with the film still strained.", "shortest_distance_across_A": "The shortest distance between an atom of the substrate and one of the film.", "contact_potential_eV": "The film's work function less the substrate's, on the bare faces that join."}, "search": ["the learned potential PET-MAD, with D3's dispersion, relaxed 48 placings of 3 pairs of endings, and has a work of separation of 5.77 J/m² for this one", "FePt ends, before relaxing and in one cell of its face, in FePt, FePt at 2.2 Å", "ZrW₂ ends, before relaxing and in one cell of its face, in W₃, Zr at 1.6 Å, W at 2.2 Å, Zr at 2.7 Å", "FePt's (101) is (111) on the fcc-like axes that are often used for it", "the potential has no spin, and was given Cr in place of Fe", "in the search, ferromagnetic FePt kept its bulk's structure throughout"], "other_endings": ["in the same DFT with ZrW₂ ending in Zr, W at 0.5 Å, Zr at 1.1 Å, W₃ at 2.7 Å, which ranks 0.30 J/m² behind: contact potential −1.26 eV and work of separation 4.74 J/m², with a bare work function of 3.55 eV for ZrW₂ and Zr–Fe nearest across (its joined cell's furthest atom, of Fe, moved 0.50 Å)"], "bonding": "shortest distance across 2.70 Å (W–Pt, the film's atom first); contacts within 1.17 times their covalent radii and 0.7 Å of both atoms' shortest: W–Pt 19.9 per nm² at 2.70–2.72 Å, W–Fe 15.9 per nm² at 2.70–2.77 Å", "structure": {"cell_A": [[2.727, 4.604, 0.0], [-2.727, 4.604, 0.0], [0.0, 0.0, 38.4]], "symbols": "Fe Pt Fe Pt Fe Pt Fe Pt Fe Pt Fe Pt Fe Pt Fe Pt Fe Pt Fe Pt Fe Pt Fe Pt Zr W Zr W W W Zr W Zr W W W Zr W Zr W W W", "substrate_atoms": 24, "positions_from_the_learned_potential_A": [[-0.0, 1.13, 6.95], [1.36, 3.43, 6.95], [-0.0, 2.75, 9.15], [-1.36, 5.05, 9.15], [0.0, 4.36, 11.35], [-1.36, 6.66, 11.35], [-0.0, 1.37, 13.54], [1.36, 3.67, 13.54], [0.0, 2.99, 15.74], [-1.36, 5.29, 15.74], [0.0, 0.0, 17.94], [1.36, 2.3, 17.94], [0.0, 5.73, 6.95], [-1.36, 3.43, 6.95], [-0.0, 7.35, 9.15], [1.36, 5.05, 9.15], [-0.0, 8.96, 11.35], [1.36, 6.66, 11.35], [-0.0, 5.98, 13.54], [-1.36, 3.67, 13.54], [0.0, 7.59, 15.74], [1.36, 5.29, 15.74], [0.0, 4.6, 17.94], [1.36, 6.91, 17.94], [1.37, 5.51, 31.45], [-1.36, 3.98, 30.96], [1.37, 2.43, 30.47], [-1.36, 2.43, 28.88], [0.01, 4.73, 28.88], [-0.0, 0.13, 28.88], [1.36, 2.43, 27.22], [1.36, 5.49, 26.68], [-1.37, 3.96, 26.12], [1.36, 3.95, 24.47], [-0.0, 1.65, 24.47], [0.0, 6.25, 24.47], [-1.36, 3.95, 22.86], [1.36, 2.41, 22.31], [1.36, 5.48, 21.68], [-1.36, 5.4, 20.16], [0.02, 7.81, 20.1], [-0.01, 3.21, 20.11]], "relaxed_positions_A": [[0.0, 1.13, 6.95], [1.36, 3.43, 6.95], [0.0, 2.75, 9.15], [-1.36, 5.05, 9.15], [0.0, 4.36, 11.35], [-1.36, 6.66, 11.35], [-0.01, 1.38, 13.55], [1.36, 3.67, 13.54], [-0.02, 2.98, 15.76], [-1.36, 5.32, 15.72], [0.06, -0.05, 17.87], [1.36, 2.32, 17.97], [0.0, 5.73, 6.95], [-1.36, 3.43, 6.95], [0.0, 7.35, 9.15], [1.36, 5.05, 9.15], [0.0, 8.96, 11.35], [1.36, 6.66, 11.35], [0.01, 5.99, 13.55], [-1.36, 3.69, 13.54], [0.02, 7.58, 15.76], [1.36, 5.27, 15.73], [-0.07, 4.55, 17.87], [1.36, 6.79, 18.02], [1.37, 5.44, 31.5], [-1.36, 3.91, 31.01], [1.37, 2.36, 30.52], [-1.36, 2.36, 28.93], [0.01, 4.67, 28.93], [-0.0, 0.06, 28.93], [1.37, 2.36, 27.27], [1.37, 5.42, 26.73], [-1.36, 3.89, 26.17], [1.36, 3.88, 24.53], [-0.0, 1.57, 24.53], [0.0, 6.18, 24.53], [-1.36, 3.87, 22.89], [1.36, 2.34, 22.34], [1.36, 5.41, 21.72], [-1.36, 5.34, 20.18], [0.02, 7.74, 20.17], [-0.02, 3.14, 20.17]], "largest_force_eV_per_A": 0.07}, "run_times": ["structure search with the learned potential PET-MAD and D3 (42 atoms): 102 s on 16 vCPUs (AMD EPYC).", "r²SCAN+rVV10 relaxation of a slab in our DFT code, 6 runs (18 to 42 atoms): 28 to 1,417 s each on 16 vCPUs (AMD EPYC, Intel Xeon).", "r²SCAN+rVV10 single point of a slab in our DFT code, 5 runs (18 to 42 atoms): 21 to 830 s each on 16 vCPUs (AMD EPYC, Intel Xeon)."]}